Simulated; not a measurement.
{"formula": "Sn(PO4)F", "space_group": "Pnma", "property": "elastic stiffness", "method": {"name": "r²SCAN, from the stresses under strains of about 1% with the atoms relaxed, at 0 K", "program": "dft", "known_error": "In our tests of r²SCAN on semiconductors and insulators without moments, the bulk modulus was typically 6% from the measured one (167 crystals), and the shear modulus 4%, mostly too high (57)."}, "notes": ["The constants are the independent ones, in Voigt's notation, with x along a and y in the plane of a and b.", "The first three moduli are a polycrystal's, as Hill's means of Reuss's and Voigt's bounds, and they give the sound speeds and the Debye temperature. The hydrostatic bulk modulus is a single crystal's, in the limit of zero pressure. The minimum conductivity is Cahill's estimate of what vibrations alone would carry in the same solid fully disordered, at high temperature, and isn't the crystal's.", "An elastically stable crystal can still have unstable vibrations.", "The values leave out spin–orbit coupling.", "The remaining notes are on the crystal's structure and ground state.", "The gap in r²SCAN is typically 20 to 30% too narrow, by our tests."], "caution": "Some of these results are doubtful; see the notes after them.", "values": {"bulk_modulus_GPa": 66.1, "shear_modulus_GPa": 42.5, "young_modulus_GPa": 105, "poisson_ratio": 0.24, "elastically_stable": true, "elastic_constants_GPa": {"C11": 178, "C12": 27.8, "C13": 22.9, "C22": 346, "C23": 31.9, "C33": 56.3, "C44": 18.0, "C55": 42.7, "C66": 33.7}, "density_g_per_cm3": 4.31, "hydrostatic_bulk_modulus_GPa": 49.3, "bulk_modulus_bounds_GPa": [49.3, 82.8], "shear_modulus_bounds_GPa": [32.8, 52.1], "universal_anisotropy_index": 3.6, "bulk_over_shear_modulus": 1.56, "young_moduli_along_x_y_z_GPa": [168, 326, 51.0], "linear_compressibilities_along_x_y_z_per_TPa": [3.41, 1.17, 15.7], "longitudinal_sound_speed_km_per_s": 5.34, "transverse_sound_speed_km_per_s": 3.14, "mean_sound_speed_km_per_s": 3.48, "debye_temperature_K": 443, "minimum_lattice_thermal_conductivity_W_per_m_K": 1.2}, "structure": {"cell": {"a": 7.731, "b": 6.4, "c": 7.254}, "sites": [["Sn", "4c", 0.1264, 0.25, 0.248], ["P", "4c", 0.3732, 0.25, 0.6285], ["O", "4c", 0.0399, 0.25, 0.9872], ["O", "4c", 0.2111, 0.25, 0.5077], ["O", "8d", 0.1284, 0.5607, 0.2575], ["F", "4c", 0.3775, 0.25, 0.1536]], "relaxed_in": "r²SCAN", "starting_structure": "a calculated one from the Materials Project"}, "ground_state": {"method": "r²SCAN", "program": "dft", "energy_above_hull_meV_per_atom": 0, "magnetic_order": "none"}, "notes_on_the_results": {"notes": ["The crystal is so anisotropic that its polycrystal's moduli are only a rough guide."]}, "run_times": {"this_property": ["r²SCAN relaxation in a fixed cell for the elastic constants, 6 runs (28 atoms, 54 k-points): from 29 s to 89 s (both of those: 6 steps) on 4 vCPUs, summing to 5.1 min.", "r²SCAN relaxation in a fixed cell for the elastic constants (28 atoms, 54 k-points, 6 steps): 26 s on 16 vCPUs (Intel Xeon).", "Together these used 27 vCPU-minutes."]}}